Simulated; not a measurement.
{"formula": "Ba2LaCu2CoO7", "space_group": "Pmmm", "property": "electric field gradients and quadrupole couplings", "method": {"name": "r²SCAN+U (U = 3 eV on Cu and 2.3 eV on Co)", "program": "dft", "known_error": "In our tests on 74 crystals, none a known magnet or with a U, 83 quadrupole couplings lay typically 10% from the measured ones, but small ones can be far off, and in four salts with nearly degenerate d orbitals Fe's Mössbauer splittings were mostly 1.6 to 3 times too large."}, "notes": ["The gradients are for atoms at rest. Vzz is the tensor's principal value of largest size. A coupling is the size of eQVzz/h, for the isotope's tabulated quadrupole moment Q (Stone, IAEA, INDC(NDS)-0833, 2021). A site's number counts its element's sites in the structure's order.", "The gradients are those of the magnetic state, whose order, uneven filling of the orbitals or slight distortion can give a site a gradient or an asymmetry that the structure's symmetry forbids. Where it makes a site's atoms differ, the largest is given. An NQR line leaves out the hyperfine field of that order, which would split it.", "The remaining notes are on the crystal's structure and ground state.", "In our tests on ten oxides and oxychlorides of divalent Cu, the gap in r²SCAN with a U missed measured ones by 0.4 eV on average, and was from 1.0 too narrow to 0.4 too wide.", "r²SCAN+U can choose the wrong magnetic order, or give one to a crystal that really has none.", "Where Cu is beyond divalent, the gap and the moments can be false: r²SCAN with a U gave both to LaCuO₃, whose films are paramagnetic metals (Wang et al., arXiv:2504.07369, 2025)."], "caution": "The crystal's structure or ground state is in some doubt; see the notes after the results.", "structure": {"cell": {"a": 3.917, "b": 3.916, "c": 11.815}, "sites": [["Ba", "2q", 0, 0, 0.3164], ["La", "1a", 0, 0, 0], ["Cu", "2t", 0.5, 0.5, 0.1515], ["Co", "1h", 0.5, 0.5, 0.5], ["O", "1d", 0.5, 0, 0.5], ["O", "2r", 0, 0.5, 0.1346], ["O", "2s", 0.5, 0, 0.1328], ["O", "2t", 0.5, 0.5, 0.3484]], "relaxed_in": "r²SCAN+U (U = 3 eV on Cu and 2.3 eV on Co)", "starting_structure": "a calculated one from the Materials Project"}, "values": {"sites": {"Ba": {"Vzz_1e21_V_per_m2": -7.91, "asymmetry": 0.48, "isotope": "137Ba", "quadrupole_coupling_size_MHz": 45.1, "highest_NQR_line_MHz": 23.4}, "La": {"Vzz_1e21_V_per_m2": -11.7, "asymmetry": 0.23, "isotope": "139La", "quadrupole_coupling_size_MHz": 58.5, "highest_NQR_line_MHz": 12.5}, "Cu": {"Vzz_1e21_V_per_m2": -9.93, "asymmetry": 0.02, "Vzz_axis": "along c", "isotope": "63Cu", "quadrupole_coupling_size_MHz": 52.8, "highest_NQR_line_MHz": 26.4}, "Co": {"Vzz_1e21_V_per_m2": -12.1, "asymmetry": 0.52, "isotope": "59Co", "quadrupole_coupling_size_MHz": 123, "highest_NQR_line_MHz": 25.7}, "O1": {"Vzz_1e21_V_per_m2": 15.1, "asymmetry": 0.62, "isotope": "17O", "quadrupole_coupling_size_MHz": 9.34, "highest_NQR_line_MHz": 2.63}, "O2": {"Vzz_1e21_V_per_m2": 10.7, "asymmetry": 0.37, "isotope": "17O", "quadrupole_coupling_size_MHz": 6.61, "highest_NQR_line_MHz": 1.93}, "O3": {"Vzz_1e21_V_per_m2": 10.7, "asymmetry": 0.36, "isotope": "17O", "quadrupole_coupling_size_MHz": 6.65, "highest_NQR_line_MHz": 1.95}, "O4": {"Vzz_1e21_V_per_m2": 8.53, "asymmetry": 0.79, "isotope": "17O", "quadrupole_coupling_size_MHz": 5.28, "highest_NQR_line_MHz": 1.45}}}, "ground_state": {"method": "r²SCAN+U", "program": "dft", "energy_above_hull_meV_per_atom": 18, "magnetic_order": "antiferromagnetic"}, "notes_on_the_results": {"notes": ["By Löwdin's projections, Cu's d orbitals hold 9.32 electrons, and dxy + dx²−y² − (dxz + dyz)/2 − dz² is −0.53, with z along the axis of Vzz. These counts move charge from anions to cations, so they compare only between sites with like neighbours, and to about 0.03 electron. A positive imbalance makes Vzz more positive, but uneven p orbitals, which aren't counted, often outweigh it.", "The remaining notes are on the crystal's structure and ground state.", "The electrons with a U may settle in several states, and this is the lowest that a search found in this cell."]}, "run_times": {"this_property": ["r²SCAN+U single point with electric field gradients (26 atoms, 100 k-points, spin-polarised): 58 s on 16 vCPUs (AMD EPYC).", "r²SCAN+U single point (26 atoms, 100 k-points, spin-polarised): 72 s on 16 vCPUs (AMD EPYC).", "Together these used 35 vCPU-minutes."]}}